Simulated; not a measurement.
{"formula": "NiPt2F11", "space_group": "Ibam", "property": "plasma frequency and Fermi velocity", "method": {"name": "r²SCAN+U+rVV10 (U = 2.4 eV on Ni)", "program": "The DFT code and BoltzTraP2 26.3.1", "known_error": "In our tests on 28 metals, its plasma frequencies missed the measured ones by 13% in the median and were mostly too high, most of all in the magnets Fe and FeSn, at 1.7 and 2.6 times the measured."}, "notes": ["BoltzTraP2 interpolated the bands from 729 irreducible k-points. The sums over the Fermi surface are at 300 K, without spin–orbit coupling. The plasma frequency is Drude's, unscreened. All electrons are taken to have one mean free path λ, which isn't calculated. Correlations that make electrons heavier are left out.", "These figures depend on the U, and this method can leave a real Mott insulator metallic.", "These are the figures of the magnetic order that is given, and can change much with that order.", "The remaining notes are on the crystal's structure and ground state.", "r²SCAN+U+rVV10 can choose the wrong magnetic order, or give one to a crystal that really has none."], "caution": "The crystal's structure or ground state is in some doubt; see the notes after the results.", "values": {"plasma_frequency_eV": 0.68, "rms_fermi_velocity_1e5_m_per_s": 0.56, "resistivity_times_mean_free_path_1e-16_ohm_m2": 66.5, "lowest_plasma_frequency_eV": 0.53, "highest_plasma_frequency_eV": 0.77, "resistivity_times_mean_free_path_along_best_axis_1e-16_ohm_m2": 54.1, "resistivity_times_mean_free_path_along_worst_axis_1e-16_ohm_m2": 93.0, "spin_polarisation_of_current_percent": -99}, "structure": {"cell": {"a": 8.341, "b": 8.86, "c": 9.875}, "sites": [["Ni", "4a", 0, 0, 0.25], ["Pt", "8j", 0.1789, 0.3469, 0], ["F", "4d", 0.5, 0, 0], ["F", "8j", 0.1706, 0.6965, 0], ["F", "16k", 0.0715, 0.2378, 0.1395], ["F", "16k", 0.1954, 0.0431, 0.3661]], "relaxed_in": "r²SCAN+U+rVV10 (U = 2.4 eV on Ni)", "starting_structure": "a calculated one from the Alexandria database"}, "ground_state": {"method": "r²SCAN+U+rVV10", "program": "dft", "energy_above_hull_meV_per_atom": 161, "magnetic_order": "ferromagnetic", "kind_of_order_is_decided_in_this_method": false}, "notes_on_the_results": {"notes": ["The plasma frequency is 0.77 eV along a, 0.73 along b and 0.53 along c, with a root mean square of 0.68.", "The resistivity times λ is 54.1 × 10⁻¹⁶ Ω m² along a, 63.1 along b and 93.0 along c, with a harmonic mean of 66.5.", "The mean plasma frequency is 0.04 eV for the majority spin and 0.68 eV for the minority spin, which add in squares. In these sums the two spins have 0.00 and 0.74 states per eV and atom. With one relaxation time, the current's spin polarisation is 99%, in favour of the minority spin.", "The remaining notes are on the crystal's structure and ground state.", "Started from a learned potential's guess instead, DFT relaxes the crystal into another form, with space group C2 and 14.02 Å³ per atom, which is 55 meV per atom lower, and which the energy above the hull doesn't count.", "The magnetic order is undecided, since the lowest states are too close to rank with confidence.", "The ground state's Fermi level lies about 0.2 eV below a gap of about 1.8 eV, with 2 holes between them for every 28 atoms.", "The crystal comes out as a metal with its U, which suits insulators: a U favours moments, and an order of charges or orbitals that would open a gap can be missed."]}, "run_times": {"this_property": ["r²SCAN+U+rVV10 single point with band energies, 12 runs (28 atoms, 256 k-points, spin-polarised): from 40 s (bands at 46 k-points) to 1.7 min (bands at 243 k-points) on 16 vCPUs (AMD EPYC), summing to 16 min.", "BoltzTraP2, band interpolation and Boltzmann transport, 4 runs (28 atoms, 20 bands): from 5 s (46 irreducible k-points) to 7 s (729 irreducible k-points) on 4 vCPUs (AMD EPYC), summing to 22 s.", "Together these used 4.2 vCPU-hours."]}}